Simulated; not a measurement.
{"formula": "TiAu3Al", "space_group": "Pm-3m", "property": "orbital make-up of the electronic states", "method": {"name": "r²SCAN, with Löwdin's projections of the states", "program": "our DFT code", "known_error": "In our tests on 61 crystals, our DFT code and VASP agreed within 0.05 eV on a centre and 1 point on a share nine times in ten, but another choice of orbitals often changes a share by 10 to 60% of itself, and typically moves a centre by 0.1 eV, or by 0.3 for an early metal's d and 0.7 for a metal's p."}, "notes": ["Our DFT code projects the states on free atoms' orbitals, made orthogonal by Löwdin's method, and our own script averages over energy, so counts and shares are approximate.", "A shell's centre is the mean energy of the middle 80% of its filled states, over all its element's atoms, and its marks are the means around their 10% and 90% points. Its count includes its share of the bonds, so a formally empty shell has one too.", "Energies are from the Fermi level, and states are counted down to −12 eV, or −17 for Ti 3d and Al 3p. A shell may have gaps between its marks, so its centre is a mean and needn't be a level. Weight in a distant band can pull a mark far out, and the centre too.", "Densities of states are of both spins, and are converged to about 5%, except beside narrow peaks and in dips. Those at the Fermi level are averaged over about 0.1 eV, so beside a steep edge they take in its tail.", "The rest of the states lies in shells that aren't named, such as most elements' outer s, or in no orbital, as between the atoms. Most metals' empty p shells aren't projected on, so their neighbours' counts and shares take in part of that weight.", "These states are calculated without spin–orbit coupling, which would split Au 5d."], "caution": "The crystal's structure or ground state is in some doubt; see the notes after the results.", "structure": {"cell": {"a": 6.345}, "sites": [["Ti", "3c", 0, 0.5, 0.5], ["Au", "1b", 0.5, 0.5, 0.5], ["Au", "8g", 0.2331, 0.2331, 0.2331], ["Al", "3d", 0.5, 0, 0]], "relaxed_in": "r²SCAN", "starting_structure": "a calculated one from the Alexandria database"}, "values": {"filled_shells": {"Ti 3d": {"electrons_per_atom": 2.9, "centre_eV": -1.93, "lower_mark_eV": -6.1, "upper_mark_eV": -0.1}, "Au 5d": {"electrons_per_atom": 9.6, "centre_eV": -5.03, "lower_mark_eV": -6.5, "upper_mark_eV": -3.1}, "Al 3p": {"electrons_per_atom": 2.7, "centre_eV": -3.88, "lower_mark_eV": -7.4, "upper_mark_eV": -0.5}}, "states_at_the_fermi_level_per_eV_per_atom": 0.59, "mean_states_per_eV_per_atom_in_ranges_from_the_fermi_level": {"−1.5 to 0 eV": 0.53, "−0.3 to 0 eV": 0.67, "0 to 0.3 eV": 0.55, "0 to 1.5 eV": 0.8}, "shares_at_the_fermi_level_percent": {"Ti 3d": 61, "Au 5d": 13, "Al 3p": 13, "the rest": 13}, "states_at_the_fermi_level_per_eV_per_atom_of_its_element": {"Ti 3d": 1.79, "Au 5d": 0.13, "Al 3p": 0.37}}, "ground_state": {"method": "r²SCAN", "program": "our DFT code", "energy_above_hull_meV_per_atom": 83, "magnetic_order": "antiferromagnetic"}, "notes_on_the_results": {"notes": ["Within 1.5 eV of the Fermi level the density of states, per eV and atom and averaged over about 0.1 eV, is highest (1.20) at +1.00 eV. Within 1.5 eV of the Fermi level it is lowest (0.35) at the lower end of that range.", "The remaining notes are on the crystal's structure and ground state.", "DFT often gives a metal weak moments that the real one lacks, so this one's may not be real.", "In its magnetic order, a distortion strains the crystal by up to 0.9%, which is averaged out in the structure that is given."]}, "run_times": {"this_property": ["Our DFT code, r²SCAN single point with density of states, 2 runs (30 atoms, 605-point k-mesh for the density of states, spin-polarised): 2.0 min (108 k-points) and 4.6 min (405 k-points) on 16 vCPUs (Intel Xeon)."]}}